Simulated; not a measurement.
{"formula": "Y2(CO3)2(C2O4)·2H2O", "space_group": "Cmcm", "property": "relaxed structure and formation energy", "method": {"name": "r²SCAN+rVV10", "program": "dft", "known_error": "On molecular and organic crystals with hydrogen in our tests, none with a Hubbard U, it put 14 formation energies 0.1 eV per atom below their measured enthalpies, and made volumes 5% too small, on average. Its competing phases and elements may have used any of our builds. Put on one zero, their energies agreed within 0.13 meV per atom in nine of ten, but about one magnetic run in fifty ended in another state."}, "notes": ["The hull is built from a list of measured and predicted phases of these elements, in the same method. Most of those were relaxed by a learned potential and then loosely by DFT, which in a few left the potential's cell as it was.", "In our tests the cohesive energies of 22 transition metals missed by 0.4 eV per atom on average, and a compound carries its elements' errors in proportion.", "A label such as C1 counts that element's sites, in the structure's order.", "The gap in r²SCAN+rVV10 is typically 20 to 30% too narrow, by our tests."], "structure": {"cell": {"a": 14.932, "b": 7.771, "c": 9.49}, "sites": [["Y", "8e", 0.2076, 0, 0], ["H", "16h", 0.1001, 0.3954, 0.0042], ["C", "8f", 0, 0.099, 0.0069], ["C", "8g", 0.2241, 0.807, 0.25], ["O", "8e", 0.3638, 0, 0], ["O", "8g", 0.1784, 0.9485, 0.25], ["O", "16h", 0.075, 0.171, 0.0118], ["O", "16h", 0.2468, 0.2548, 0.6309]], "relaxed_in": "r²SCAN+rVV10", "before_relaxation": {"source": "a measured one from the Crystallography Open Database", "space_group": "C222_1", "cell": {"a": 7.82, "b": 14.949, "c": 9.491}, "sites": [["Y", "4b", 0, 0.2072, 0.25], ["Y", "4b", 0, 0.7928, 0.25], ["H", "8c", 0.065, 0.399, 0.183], ["H", "8c", 0.101, 0.398, 0.726], ["C", "8c", 0.0993, 0.0011, 0.7427], ["C", "8c", 0.1951, 0.2246, 0.9995], ["O", "4b", 0, 0.3642, 0.25], ["O", "4b", 0, 0.637, 0.25], ["O", "8c", 0.0543, 0.1802, 0.9968], ["O", "8c", 0.1685, 0.0772, 0.7361], ["O", "8c", 0.1703, 0.0726, 0.263], ["O", "8c", 0.2441, 0.2534, 0.3803], ["O", "8c", 0.2441, 0.2526, 0.6186]]}}, "values": {"formation_energy_eV_per_atom": -1.949, "energy_above_hull_meV_per_atom": 4, "cohesive_energy_eV_per_atom": 5.72, "band_gap_eV": 4.04, "gap_is_direct": true, "least_direct_gap_eV": 4.04, "density_g_per_cm3": 2.54, "volume_Å3_per_atom": 12.51, "magnetic_order": "none", "dimensions_of_bonding": 3, "is_polar": false, "nearest_neighbours_Å": {"H–O": 0.98, "C–O": 1.25, "Y–O": 2.33}, "neighbours": {"Y": "9 O at 2.33 to 2.45 Å", "H": "1 O at 0.98 Å, facing 1 O at 1.79 Å (O–H···O 159°)", "C1": "2 O at 1.25 Å (127° apart) and 1 C at 1.54 Å", "C2": "3 O (2 at 1.27 and 1 at 1.29 Å)", "O1": "2 H at 0.98 Å (113° apart) and 1 Y at 2.33 Å", "O2 and O4": "1 C at 1.27 to 1.29 Å and 2 Y at 2.37 to 2.45 Å", "O3": "1 C at 1.25 Å and 1 Y at 2.39 Å"}, "lowest_mixture_of_other_formulas": [{"formula": "Y2(CO3)3", "space_group": "I2_13", "share_of_atoms": 0.636, "formation_energy_eV_per_atom": -2.463, "structure_is_by_analogy": true}, {"formula": "H2O", "space_group": "R-3", "share_of_atoms": 0.273, "formation_energy_eV_per_atom": -1.067, "structure_is_from": "the Materials Project"}, {"formula": "CO2", "space_group": "Pa-3", "share_of_atoms": 0.068, "formation_energy_eV_per_atom": -1.384, "structure_is_from": "the Materials Project"}, {"formula": "C", "share_of_atoms": 0.023}], "energy_above_that_mixture_meV_per_atom": 4}, "measured": ["The calculation began from the structure of COD 2102162 (Bataille and Louër, Acta Crystallographica B, 2000, doi:10.1107/S0108768100010004)."], "notes_on_the_results": {"notes": ["DFT reaches this structure both by itself and after a learned potential has taken the relaxation's first steps. No distortion of lower symmetry was looked for, except any that an order of spins or orbitals brings, so the crystal may be unstable against one.", "The crystal's relaxation began in space group C222_1 with 44 atoms in the primitive cell, and ended within 0.03 Å of the higher symmetry of space group Cmcm.", "Through its 9 O, Y shares edges with 2 Y, and corners with 2 Y. That count leaves out C.", "The formation energy is relative to hcp Y (ferromagnetic in r²SCAN+rVV10, unlike the real metal; the moments lower that metal by about 40 meV per Y atom), H₂ molecules, graphite and O₂ molecules.", "No other structure of this formula was found to lie lower.", "No moments survive from a start with parallel spins.", "The band gap is direct, at Γ."]}, "run_times": {"relaxation_and_ground_state": ["The learned potential PET-MAD, first guess at the structure, which DFT may not use (44 atoms): 23 s on 4 vCPUs (AMD EPYC).", "r²SCAN+rVV10 single point, 2 runs (44 atoms, 3×3×3 k-mesh, spin-polarised): 17 s each on 16 vCPUs (AMD EPYC).", "r²SCAN+rVV10 relaxation, 3 runs (44 atoms): from 21 s to 26 s (both of those: 3×3×3 k-mesh, 7 steps) on 16 vCPUs (AMD EPYC), summing to 70 s.", "r²SCAN+rVV10 single point with band energies, 2 runs (44 atoms, 3×3×3 k-mesh): 13 s (bands at 10 k-points) and 30 s (bands at 49 k-points) on 16 vCPUs (AMD EPYC).", "Together these used 41 vCPU-minutes."]}}